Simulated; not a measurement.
{"formula": "MgHg3S4", "space_group": "P-43m", "property": "point defect", "of": {"defect": "Li on Mg's site"}, "method": {"name": "HSE06 supercell at one k-point, with the atoms held where r²SCAN+rVV10 left them after a search in PBEsol, and corrected for its size", "program": "VASP 6.6.1, with our DFT code for the band gap and the permittivities, and pydefect 0.10.1 for the correction"}, "notes": ["Charges from +3 to −1 were calculated, in a supercell of 48 atoms whose images lie 10.1 Å apart. There, at one mean-value k-point, away from Γ, VASP relaxed 17 defect structures with PBEsol, and then, with r²SCAN+rVV10, the best at each charge that the defect held. A relaxation stops, often at its first step in the second functional, once it is predicted to gain under 4 meV more in the first or 8 meV in the second, and that gain is counted. One that runs out of steps may have up to 50 meV left. The size correction (after Kumagai and Oba) uses a static permittivity of 16.6.", "This Li has no valence electron left to give once the defect's charge is −1, so at +1 the further holes are on the host's atoms. Only the nearest neighbours are listed, so longer bonds may be left out.", "The remaining notes are on the crystal's structure and ground state.", "Without spin–orbit coupling, a narrow gap in r²SCAN+rVV10 of a compound of Sb, Te, Hg or Tl can be too wide as well as too narrow."], "caution": "Some of these results are doubtful; see the notes after them.", "values": {"host_band_gap_eV": 1.37, "stable_charges": [1, -1], "transition_levels": [{"charges": "+1/-1", "above_valence_band_eV": 0.52, "below_conduction_band_eV": 0.85}]}, "structure": {"cell": {"a": 5.83}, "sites": [["Mg", "1a", 0, 0, 0], ["Hg", "3c", 0, 0.5, 0.5], ["S", "4e", 0.2422, 0.2422, 0.2422]], "relaxed_in": "r²SCAN+rVV10", "starting_structure": "a calculated one from the Alexandria database"}, "ground_state": {"method": "r²SCAN+rVV10", "program": "our DFT code", "energy_above_hull_meV_per_atom": 54, "magnetic_order": "none"}, "notes_on_the_results": {"notes": ["VASP then ran HSE06 on four of the defect's structures and on the perfect cell, with the atoms held. Those are the states that were stable in r²SCAN or might become so, and the hybrid hasn't tested any other charge. The valence-band top is the perfect cell's highest level, moved by r²SCAN's step from its k-point to the true top, and the gap of 1.4 eV is HSE06's by our DFT code. These values leave out spin–orbit coupling, which narrows the ground state's gap by 0.03 eV.", "As the Fermi level rises through the gap, the defect's charge goes from +1 to −1. (+1/−1) lies 0.52 eV above the valence-band top and 0.85 eV below the conduction-band bottom. It takes more than one electron at once (negative U), and there the charge 0 lies 0.47 eV higher by a hydrogen-like estimate.", "Counting from the valence-band top, the study from r²SCAN+rVV10's energies, in the same gap, has (+2/+1) at 0.09 eV; (+1/−1) at 0.36 eV. Not all of that study's levels are settled.", "At a charge of −1, it has 4 S at 2.40 Å, where Mg had 4 S at 2.45 Å. At a charge of +1, it has 4 S at 2.29 to 2.40 Å, where Mg had 4 S at 2.45 Å, and lies 0.5 Å off the site, and 2 S atoms have moved 1.0 Å off their sites, and two S have formed a bond of 2.09 Å.", "At a charge of +3, HSE06 leaves a force of 1.1 eV/Å, net of any in the perfect cell, on an atom of a localised state that misses being stable by 0.30 eV, so that state might gain up to some tenths of an eV by relaxing."], "on_the_method": {"known_error": "Only two deep acceptors' levels were checked, which were 0.06 and 0.13 eV deeper than measured."}}, "run_times": {"this_property": ["Our DFT code, r²SCAN single point, 2 runs (8 atoms): 7 s (54 k-points) and 13 s (256 k-points) on 4 vCPUs (Intel Xeon).", "Our DFT code, r²SCAN single point with band energies, 2 runs (8 atoms, 108 k-points): 5 s (bands at 3 k-points) and 9 s (bands at 51 k-points) on 4 vCPUs.", "Our DFT code, HSE06 single point (8 atoms, 5×5×5 k-mesh): 22 s on 16 vCPUs (AMD EPYC).", "Our DFT code, r²SCAN single point with band energies (8 atoms, 5×5×5 k-mesh, bands at 4 k-points): 6 s on 4 vCPUs (AMD EPYC).", "Our DFT code, r²SCAN DFPT Γ-point phonons, permittivity and Born charges with their ground state (8 atoms, 108 k-points, 9×9×9 k-mesh for the density and further k-points of its own for the field's response): 50 s on 16 vCPUs (AMD EPYC).", "pydefect, finite-size charge corrections, 25 runs: 2 to 3 s each on 4 vCPUs, summing to 62 s.", "Its runs, timed or not, include those on the perfect crystal, and the semilocal search for the defect's structures."]}}